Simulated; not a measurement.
{"formula": "C8H5Cl2NO2S4", "space_group": "P-1", "property": "relaxed structure and formation energy", "method": {"name": "r²SCAN+rVV10", "program": "dft", "known_error": "On molecular and organic crystals with hydrogen in our tests, none with a Hubbard U, it put 14 formation energies 0.1 eV per atom below their measured enthalpies, and made volumes 5% too small, on average. Its competing phases and elements may have used any of our builds. Put on one zero, their energies agreed within 0.13 meV per atom in nine of ten, but about one magnetic run in fifty ended in another state."}, "notes": ["The hull is built from a list of measured and predicted phases of these elements, in the same method. Most of those were relaxed by a learned potential and then loosely by DFT, which in a few left the potential's cell as it was.", "The formation energy leaves out zero-point energy, which matters with so much hydrogen.", "The cohesive energy is relative to free atoms, and not to free molecules.", "An organic compound can lie far above the hull and still keep, since its bonds change only over high barriers.", "The groups are judged by their atoms' distances, and leave out bonds to metals.", "A label such as C1 counts that element's sites, in the structure's order.", "The formation energy is relative to graphite, H₂ molecules, O₂ molecules, N₂ molecules, orthorhombic S₈ and Cl₂ molecules.", "Our list of phases has no other structure of this formula, so none was compared.", "In a crystal of molecules, the gap in r²SCAN+rVV10 was typically 35 to 45% narrower than by G₀W₀ in our tests."], "structure": {"cell": {"a": 7.634, "b": 8.015, "c": 10.053, "alpha": 85.49, "beta": 88.16, "gamma": 84.46}, "sites": [["C", "2i", 0.0414, 0.2245, 0.1993], ["C", "2i", 0.1437, 0.7494, 0.835], ["C", "2i", 0.1748, 0.7229, 0.9687], ["C", "2i", 0.2287, 0.6688, 0.5043], ["C", "2i", 0.2588, 0.6325, 0.637], ["C", "2i", 0.2882, 0.4566, 0.6821], ["C", "2i", 0.4097, 0.9976, 0.7957], ["C", "2i", 0.4327, 0.8309, 0.7339], ["H", "2i", 0.2983, 0.0761, 0.7519], ["H", "2i", 0.3865, 0.9841, 0.9034], ["H", "2i", 0.4783, 0.8498, 0.6301], ["H", "2i", 0.4723, 0.9367, 0.2231], ["H", "2i", 0.467, 0.2564, 0.2149], ["O", "2i", 0.1015, 0.1988, 0.3112], ["O", "2i", 0.3216, 0.3983, 0.7953], ["N", "2i", 0.2659, 0.7546, 0.7288], ["S", "2i", 0.002, 0.7272, 0.0834], ["S", "2i", 0.1881, 0.2394, 0.0582], ["S", "2i", 0.2213, 0.5085, 0.4012], ["S", "2i", 0.2647, 0.3202, 0.5512], ["Cl", "2i", 0.1922, 0.8667, 0.4315], ["Cl", "2i", 0.374, 0.6774, 0.0405]], "relaxed_in": "r²SCAN+rVV10", "before_relaxation": {"source": "a measured one from the Crystallography Open Database", "space_group": "P-1", "cell": {"a": 7.814, "b": 8.211, "c": 10.115, "alpha": 86.5, "beta": 88.77, "gamma": 85.46}, "sites": [["C", "2i", 0.0348, 0.2276, 0.1944], ["C", "2i", 0.1476, 0.7464, 0.8393], ["C", "2i", 0.1801, 0.7209, 0.9695], ["C", "2i", 0.2281, 0.675, 0.508], ["C", "2i", 0.2556, 0.6379, 0.6378], ["C", "2i", 0.2823, 0.4646, 0.6781], ["C", "2i", 0.4084, 0.9961, 0.7909], ["C", "2i", 0.4298, 0.8308, 0.7374], ["H", "2i", 0.3319, 0.0663, 0.7357], ["H", "2i", 0.3614, 0.9875, 0.8793], ["H", "2i", 0.4794, 0.8397, 0.6488], ["H", "2i", 0.482, 0.9589, 0.2078], ["H", "2i", 0.4911, 0.2391, 0.2076], ["O", "2i", 0.0958, 0.2023, 0.3027], ["O", "2i", 0.3121, 0.406, 0.7885], ["N", "2i", 0.2657, 0.755, 0.7328], ["S", "2i", 0.015, 0.7231, 0.0858], ["S", "2i", 0.1739, 0.244, 0.0524], ["S", "2i", 0.2229, 0.5202, 0.3991], ["S", "2i", 0.2609, 0.3357, 0.5438], ["Cl", "2i", 0.1913, 0.8672, 0.4367], ["Cl", "2i", 0.3767, 0.6798, 0.0395]]}}, "values": {"formation_energy_eV_per_atom": -0.125, "energy_above_hull_meV_per_atom": 315, "cohesive_energy_eV_per_atom": 4.61, "band_gap_eV": 2.23, "gap_is_direct": false, "least_direct_gap_eV": 2.25, "density_g_per_cm3": 1.88, "volume_Å3_per_atom": 13.87, "magnetic_order": "none", "covalent_groups_of_non_metals_per_formula_unit": {"C8H5Cl2NO2S4": 1}, "dimensions_of_bonding": 0, "is_polar": false, "nearest_neighbours_Å": {"C–H": 1.09, "C–O": 1.22, "C–C": 1.36, "C–N": 1.4, "C–Cl": 1.7, "C–S": 1.72}, "neighbours": {"C1 and C6": "1 O at 1.22 Å, 1 C at 1.45 to 1.46 Å (O–C–C 127°) and 1 S at 1.78 to 1.80 Å", "C2 and C5": "2 C at 1.36 to 1.46 Å and 1 N at 1.40 Å", "C3 and C4": "1 C at 1.36 to 1.37 Å, 1 Cl at 1.70 Å and 1 S at 1.72 Å", "C7": "3 H at 1.09 Å and 1 C at 1.51 Å", "C8": "2 H at 1.09 and 1.10 Å (107° apart), 1 N at 1.47 Å and 1 C at 1.51 Å (N–C–C 112°)", "H1, H2, H3, H4 and H5": "1 C at 1.09 to 1.10 Å", "O1 and O2": "1 C at 1.22 Å", "N": "3 C (2 at 1.40 and 1 at 1.47 Å)", "S1, S2, S3 and S4": "1 C at 1.72 to 1.80 Å and 1 S at 2.05 to 2.06 Å (C–S–S 94 to 96°)", "Cl1 and Cl2": "1 C at 1.70 Å"}, "lowest_mixture_of_other_formulas": [{"formula": "C", "share_of_atoms": 0.318}, {"formula": "NH4(HCl)3Cl", "space_group": "R3c", "share_of_atoms": 0.182, "formation_energy_eV_per_atom": -0.674, "structure_is_by_analogy": true}, {"formula": "NH4Cl", "space_group": "P-43m", "share_of_atoms": 0.182, "formation_energy_eV_per_atom": -0.706, "structure_is_from": "the Materials Project"}, {"formula": "S", "share_of_atoms": 0.182}, {"formula": "CO2", "space_group": "Pa-3", "share_of_atoms": 0.136, "formation_energy_eV_per_atom": -1.384, "structure_is_from": "the Materials Project"}], "energy_above_that_mixture_meV_per_atom": 315}, "measured": ["Measured at an unlisted temperature: a = 7.814 Å, b = 8.211 Å, c = 10.115 Å, α = 86.50°, β = 88.77° and γ = 85.46° (Barriga et al., Journal of the Chemical Society, Perkin Transactions 1, 1999; COD 7213129). The relaxed volume is 5.5% smaller. In the measured cell, the relaxed fractional coordinates put every atom but H within 0.15 Å of its measured place, and every H within 0.32 Å. A measured place of H is often rough, above all where it was found with X-rays, which hardly see H and put it too near the atom that it is bonded to.", "Measured: volume 14.67 Å³/atom (293 K, diffraction)."], "notes_on_the_results": {"notes": ["DFT reaches this structure both by itself and after a learned potential has taken the relaxation's first steps. No distortion of lower symmetry was looked for, except any that an order of spins or orbitals brings, so the crystal may be unstable against one.", "Its volume ends 6% smaller than in the measured structure from which it began. The calculation leaves out thermal and zero-point expansion.", "The strongest bonds, judged by their lengths, form separate C₈H₅O₂NS₄Cl₂ groups, and the shortest contact between those is H–O at 2.68 Å. Between atoms other than H it is O–Cl at 2.87 Å.", "No moments survive from a start with parallel spins.", "The band gap is indirect, from Γ to the zone-boundary point k = (0.5, 0.5, 0). The least direct gap lies at Γ. Here k is in the reciprocal axes of the conventional cell."]}, "run_times": {"relaxation_and_ground_state": ["The learned potential PET-MAD, first guess at the structure, which DFT may not use (44 atoms): 22 s on 4 vCPUs (Intel Xeon).", "r²SCAN+rVV10 single point, 2 runs (44 atoms, 18 k-points, spin-polarised): 7 to 10 s each on 16 vCPUs (AMD EPYC).", "r²SCAN+rVV10 relaxation, 3 runs (44 atoms): from 13 s (12 k-points, 9 steps) to 23 s (18 k-points, 13 steps) on 16 vCPUs (AMD EPYC), summing to 57 s.", "r²SCAN+rVV10 single point with band energies, 2 runs (44 atoms, 18 k-points): 11 s (bands at 29 k-points) and 22 s (bands at 94 k-points) on 16 vCPUs (AMD EPYC).", "Together these used 30 vCPU-minutes."]}}